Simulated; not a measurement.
{"formula": "In2GaAlTe4", "space_group": "C2", "property": "Seebeck coefficient against doping and temperature", "of": {"carriers": "electrons"}, "method": {"name": "Boltzmann equation at a constant relaxation time, on HSE06's bands with spin–orbit coupling, as our own script fitted them to its levels and r²SCAN's", "program": "The DFT code and BoltzTraP2 26.3.1", "known_error": "In our tests on 16 doped crystals with gaps under 1 eV in r²SCAN, it missed 66 measured coefficients by 20 μV/K in the median, and nine in ten by under 70."}, "notes": ["BoltzTraP2 interpolated the bands from 824 k-points that symmetry leaves distinct, and misses further points near the edges by about 2 meV.", "Each mass is that of one parabolic band with as many electrons and the same conductivity or Seebeck coefficient. Those are of the electrons alone, and count the undoped crystal's own among them.", "While one sign of carrier conducts, the coefficient depends on how the relaxation time changes with energy, and not on its length. The second set of values has scattering in proportion to the density of states, which in doped crystals missed measurements by more, nearly always falling short, and sometimes had the wrong sign.", "The highest power factor is sought among the dopings of 10¹⁷ to 10²¹ per cm³ that give the coefficient the carriers' own sign, and leave the Fermi level within 0.5 eV of the gap.", "Doping only moves the Fermi level in the static crystal's bands, which is crude at 10²¹ per cm³. Phonon drag and polarons are left out, and whether the crystal can be so doped or so heated isn't calculated.", "The remaining notes are on the crystal's structure and ground state.", "Without spin–orbit coupling, a narrow gap in r²SCAN+rVV10 of a compound of Sb, Te, Hg or Tl can be too wide as well as too narrow."], "caution": "Some of these results are doubtful; see the notes after them.", "structure": {"cell": {"a": 8.89, "b": 10.439, "c": 7.126, "beta": 128.2}, "sites": [["In", "2a", 0, 0, 0], ["In", "2b", 0, 0.2508, 0.5], ["Ga", "2a", 0, 0.4194, 0], ["Al", "2b", 0, 0.6703, 0.5], ["Te", "4c", 0.2071, 0.5295, 0.429], ["Te", "4c", 0.2175, 0.7795, 0.9253]], "relaxed_in": "r²SCAN+rVV10", "starting_structure": "a calculated one from the Alexandria database"}, "values": {"net_doping_per_cm3": [1e+18, 1e+19, 1e+20, 1e+21], "seebeck_coefficient_microvolt_per_K": {"300 K": [-554, -361, -195, -54], "600 K": [-648, -467, -274, -90], "900 K": [-286, -461, -308, -113]}, "seebeck_coefficient_with_scattering_by_density_of_states_microvolt_per_K": {"300 K": [-430, -239, -99, -54], "600 K": [-563, -384, -208, -90], "900 K": [-214, -411, -272, -114]}, "seebeck_coefficient_by_axis_microvolt_per_K": {"best conducting": {"300 K": [-561, -368, -201, -55], "600 K": [-664, -473, -278, -92], "900 K": [-496, -493, -312, -115]}, "second": {"300 K": [-514, -322, -157, -25], "600 K": [-543, -420, -229, -52], "900 K": [383, -241, -265, -81]}, "third": {"300 K": [-505, -312, -152, -32], "600 K": [-485, -419, -230, -58], "900 K": [269, -130, -266, -86]}}, "conductivity_over_relaxation_time_1e18_per_ohm_m_s": {"300 K": [0.086, 0.85, 8.3, 76], "600 K": [0.082, 0.79, 7.9, 71], "900 K": [0.33, 0.82, 7.4, 67]}, "conductivity_over_relaxation_time_by_axis_1e18_per_ohm_m_s": {"best conducting": {"300 K": [0.22, 2.2, 22, 210], "600 K": [0.22, 2.1, 21, 200], "900 K": [0.74, 2.2, 20, 190]}, "second": {"300 K": [0.022, 0.22, 1.8, 9.1], "600 K": [0.015, 0.14, 1.3, 7.9], "900 K": [0.13, 0.14, 1.0, 7.0]}, "third": {"300 K": [0.017, 0.16, 1.3, 6.7], "600 K": [0.012, 0.1, 0.94, 5.9], "900 K": [0.12, 0.12, 0.75, 5.2]}}, "undoped_seebeck_coefficient_microvolt_per_K": {"600 K": -295, "900 K": -210}, "undoped_seebeck_coefficient_with_scattering_by_density_of_states_microvolt_per_K": {"600 K": -201, "900 K": -138}, "undoped_seebeck_coefficient_by_axis_microvolt_per_K": {"best conducting": {"600 K": -633, "900 K": -470}, "second": {"600 K": 523, "900 K": 427}, "third": {"600 K": 367, "900 K": 336}}, "undoped_conductivity_over_relaxation_time_1e18_per_ohm_m_s": {"600 K": 0.017, "900 K": 0.31}, "undoped_conductivity_over_relaxation_time_by_axis_1e18_per_ohm_m_s": {"best conducting": {"600 K": 0.034, "900 K": 0.64}, "second": {"600 K": 0.0084, "900 K": 0.15}, "third": {"600 K": 0.0072, "900 K": 0.13}}, "undoped_carriers_of_each_sign_per_cm3": {"600 K": 1.4e+17, "900 K": 2.8e+18}, "fermi_level_above_the_conduction_band_bottom_eV": {"300 K": [-0.09, -0.02, 0.05, 0.19], "600 K": [-0.25, -0.13, 0.0, 0.19], "900 K": [-0.34, -0.25, -0.07, 0.17]}, "conductivity_mass_in_electron_masses": {"300 K": [0.33, 0.33, 0.34, 0.37], "600 K": [0.35, 0.35, 0.36, 0.4], "900 K": [0.38, 0.38, 0.38, 0.42]}, "seebeck_mass_in_electron_masses": {"300 K": [1.6, 1.6, 2.0, 1.8], "600 K": [1.9, 1.9, 1.9, 1.6], "900 K": [1.7, 1.7, 1.7, 1.4]}, "highest_power_factor_over_relaxation_time_1e10_W_per_m_K2_s": {"300 K": 40, "600 K": 80, "900 K": 100}, "doping_at_that_power_factor_per_cm3": {"300 K": 3e+20, "600 K": 4e+20, "900 K": 5e+20}, "seebeck_coefficient_at_that_power_factor_microvolt_per_K": {"300 K": -124, "600 K": -166, "900 K": -178}, "gap_of_these_bands_eV": 0.7}, "ground_state": {"method": "r²SCAN+rVV10", "program": "dft", "energy_above_hull_meV_per_atom": 118, "magnetic_order": "none"}, "notes_on_the_results": {"notes": ["The bands are r²SCAN's, corrected by a fit to HSE06's own levels at 40 k-points. Near the edges the fit misses a point that is left out of it by about 5 meV, on average.", "The bands have a gap of 0.70 eV, against a gap of 0.49 eV in r²SCAN with spin–orbit coupling. HSE06 was made self-consistent on a thin k-mesh, which can widen a narrow gap by about 0.05 eV.", "Within 0.3 eV of their bottom, the conduction bands have minima at a point near k = (0.04, 0.57, −0.29) (4 valleys, in one spin–orbit branch), at a point near k = (0.31, 0, 0.12) (2 valleys, in one spin–orbit branch, 0.05 eV higher) and at a point near k = (0.08, 0.64, −0.31) (4 valleys, in one spin–orbit branch, 0.07 eV higher). Here k is in the reciprocal axes of the conventional cell. Valleys with a barrier of under 15 meV between them count as one. Where the coupling parts the spins, a valley that is named for a point may lie beside it.", "The undoped crystal's own electrons and holes change the coefficient by 10 μV/K or more up to 10¹⁸ per cm³ at 600 K and up to 10¹⁹ at 900 K, and the second set's often at heavier doping and lower temperature too. Those values hang on the gap, and on giving electrons and holes the same relaxation time.", "The undoped values hang on the gap, and the coefficient above all on the assumption that electrons and holes have the same relaxation time. At 300 K the gap is too wide for the sums to give them.", "The values without an axis are for grains of all orientations side by side. In so low a symmetry the axes are the conductivity's principal ones, which are found anew at each doping and temperature. It can conduct under 5% as well along the second and along the third as it does at best, so the coefficient there is of little use, and a few carriers of the other sign can set it."]}, "run_times": {"this_property": ["r²SCAN single point, 2 runs (8 atoms): 9 s (36 k-points) and 22 s (168 k-points) on 4 vCPUs (AMD EPYC).", "r²SCAN single point with band energies (8 atoms, 90 k-points, bands at 148 k-points): 17 s on 16 vCPUs (AMD EPYC).", "r²SCAN single point with band energies, 2 runs (8 atoms, 90 k-points): 26 s (bands at 52 k-points) and 31 s (bands at 67 k-points) on 4 vCPUs (AMD EPYC).", "r²SCAN+SOC single point with band energies, 12 runs (8 atoms, 72 k-points): from 12 s (bands at 8 k-points) to 72 s (bands at 89 k-points) on 16 vCPUs (Intel Xeon), summing to 9.8 min.", "Gaussian-process model of a hybrid's correction to the bands, 3 runs: 3 to 4 s each on 4 vCPUs (Intel Xeon), summing to 10 s.", "HSE06+SOC single point with band energies, 2 runs (8 atoms, 16 k-points, light settings): 1.9 min (bands at 14 k-points) and 3.3 min (bands at 18 k-points) on 16 vCPUs.", "BoltzTraP2, band interpolation and Boltzmann transport (8 atoms, 10 bands, 824 irreducible k-points): 28 s on 4 vCPUs (Intel Xeon).", "BoltzTraP2, band interpolation and search for valleys (8 atoms, 10 bands, 824 irreducible k-points): 24 s on 4 vCPUs (Intel Xeon).", "Together these used 4.2 vCPU-hours."]}}